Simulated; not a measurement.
{"formula": "Na3Sr2WO6", "space_group": "C2/m", "property": "refractive index and optical absorption", "method": {"name": "r²SCAN+U by independent particles, moved to HSE06's gap, without excitons, local fields, phonons or spin–orbit coupling", "program": "dft", "known_error": "We have no test on magnets, and in our tests on 54 other crystals with direct gaps over 1.2 eV, it missed the refractive index measured below the gap by 3% on average."}, "notes": ["In a magnet one shift for all transitions is crude, and those within an ion's own shell, which colour many such crystals, are missing. If p, d or f levels of W form a band edge, spin–orbit coupling mixes them, which can brighten a weak or forbidden transition, though not one that parity forbids, and can shrink the spread between polarisations.", "Spin–orbit coupling, which is left out, may change the gap and this spectrum.", "The onsets share the error of HSE06's gap. In our one test on a magnet of a 4d or 5d metal HSE06's gap was about 2 eV wider than the measured one, and in 44 magnetic insulators of 3d metals it missed by 0.7 eV on average.", "The remaining notes are on the crystal's structure and ground state.", "The gap in r²SCAN+U may be too narrow, but a U on Mo or W can also open a gap in a crystal that is really a metal.", "The magnetic orders were compared without spin–orbit coupling, which is strong on W, and can change which is lowest.", "r²SCAN+U can choose the wrong magnetic order, or give one to a crystal that really has none.", "A U can give moments to a compound with one d electron that really has none, as it does the metal SrVO₃, and VO₂, whose ions really pair."], "caution": "Some of these results are doubtful; see the notes after them.", "values": {"refractive_index_at_long_wavelengths": 1.92, "electronic_permittivity": 3.7, "refractive_index_at_589_nm": 1.94, "refractive_index_at_589_nm_by_polarisation": {"along b": 1.92, "at 33° from a": 1.94, "at 13° from c": 1.95}, "birefringence_at_long_wavelengths": 0.068, "birefringence_at_589_nm": 0.031, "abbe_number": null, "onset_of_direct_absorption_at_1_per_μm_eV": 2.04, "onset_above_band_gap_eV": 0.24, "onset_of_direct_absorption_at_10_per_μm_eV": 4.39, "direct_absorption_at_589_nm_per_μm": 1.0, "efficiency_of_an_ideal_solar_cell_0.5_μm_thick_by_direct_absorption_percent": 8.4}, "structure": {"cell": {"a": 5.986, "b": 10.38, "c": 5.785, "beta": 109.94}, "sites": [["Na", "2a", 0, 0, 0], ["Na", "4g", 0, 0.3464, 0], ["Sr", "4h", 0, 0.1705, 0.5], ["W", "2d", 0, 0.5, 0.5], ["O", "4i", 0.2982, 0, 0.6993], ["O", "8j", 0.2145, 0.3604, 0.7216]], "relaxed_in": "r²SCAN+U (U = 3 eV on W)", "starting_structure": "a calculated one from the Alexandria database"}, "ground_state": {"method": "r²SCAN+U", "program": "dft", "energy_above_hull_meV_per_atom": 69, "magnetic_order": "antiferromagnetic"}, "notes_on_the_results": {"notes": ["Every transition is moved down by 0.01 eV, which makes the least direct gap 1.86 eV, as in HSE06. The band gap in HSE06 is 1.80 eV, and without phonons nothing is absorbed between the two.", "The transition across r²SCAN+U's least direct gap is forbidden or nearly so: its Kane energy 2|p|²/m is under 0.01 eV. No transition at that point up to 3.0 eV higher has a mean Kane energy of 1 eV.", "Some polarisation reaches 1 per μm at 1.90 eV, but from 2.14 to 2.78 eV none does, and only at 4.15 eV do they all. The first polarisation lies along b and the last at 17° from c, 90° apart. In between, the strongest absorption falls back to 0.00 per μm, at 2.21 eV.", "Up to 9 eV, the mean ε₂, smoothed by 0.1 eV, has peaks of 0.29 at 2.9 eV, 4.2 at 5.3 eV, 3.1 at 6.7 eV and 3.7 at 8.3 eV.", "Light of 589 nm lies above the direct gap, so the index there is the real part of a complex one, which we haven't tested and which can change fast with the wavelength. The mean index rises by 0.0068 from 656 to 486 nm, for an Abbe number of 136.9, which doesn't count, since the crystal absorbs at or near those wavelengths.", "Sunlight (AM1.5G) offers 19.8 mA/cm² above the band gap of 1.80 eV, of which a film 500 nm thick on a mirror, with no reflection at its front, absorbs 6.2 by direct transitions. With only the radiative loss of a perfect absorber with that gap, a film's efficiency would be 8.4%.", "A weaker band lies below the main absorption, and the onset at 1 per μm may be either's.", "HSE06 can hold up moments and open a false gap in a compound of a 4d or 5d metal that is really a metal, as many ruthenates and molybdates are.", "The remaining notes are on the crystal's structure and ground state.", "The lowest calculated mixture of competing phases rests on the fitted energy of W, with which that metal's compounds are usually off by 0.1 eV for each of its atoms, and seldom by over 0.3. Alloys and other metal-rich compounds of W are left out in r²SCAN+U, and one of them might lower the mixture."]}, "run_times": {"this_property": ["HSE06 single point with band energies, 2 runs (24 atoms, 24 k-points, bands at 3 k-points, spin-polarised): 78 s to 1.7 min each on 16 vCPUs (Intel Xeon).", "PBEsol+U single point, 2 runs (24 atoms, 12 k-points, spin-polarised): 9 to 12 s each on 4 vCPUs (Intel Xeon).", "PBEsol+U search for the lowest filling of the orbitals (24 atoms, 12 k-points, spin-polarised, light settings): 85 s on 4 vCPUs (Intel Xeon).", "r²SCAN+U single point with independent-particle optics (24 atoms, 120 k-points, 60-point k-mesh for the optics, 200 bands, k·p interpolation between the k-points, spin-polarised): 1.9 min on 16 vCPUs (Intel Xeon).", "r²SCAN+U single point with independent-particle optics (24 atoms, 120 k-points, 1 k-point for the optics, 65 empty bands, spin-polarised): 62 s on 16 vCPUs (AMD EPYC).", "Together these used 1.7 vCPU-hours."]}}